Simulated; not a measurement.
{"material": "amorphous Mg₀.₆Ta₀.₄O₁.₆ on 4H-SiC", "family": "amorphous insulators on GaN and silicon carbide", "design": {"channel": "4H-SiC", "host": "Mg", "guest": "Ta", "share": 0.4, "nitrogen": 0}, "what": "one periodic stack of amorphous Mg₀.₆Ta₀.₄O₁.₆ and 4H-SiC(0001), with two interfaces", "formula": "Mg24Ta16C120H24O76Si120", "method": "Quenched from the melt with the learned potential PET-MAD, and partly relaxed in r²SCAN with the channel's inner planes held. The barriers use this stack's line-up, HSE06 edges for the channel, and dielectric-dependent PBE0 edges for the vibrating glass. The channel is two mirrored halves, whose backs are capped with hydrogen and face each other across a gap.", "check_against_measurements": {"summary": "Barriers for holes were compared with 18 photoemission values from three groups, mostly of simple oxides on GaN. A change of insulator within one group's values was 0.63 eV off, against 1.03 eV for predicting no change, but among the metal oxides alone it was hardly better than predicting no change. Barriers for electrons failed the same check (1.6 eV off, no better than no change), and oxynitrides, the interface's own dipole and the other properties are unchecked.", "properties": {"barrier for holes": {"bar": "missed, with an error in a change of 0.63 eV, where 0.5 was allowed and predicting no change gives 1.03", "least_change_taken_as_resolved": "0.65 eV"}}, "failed": {"barrier for electrons": "an error in a change of 1.63 eV, against a bar of 0.50 and 1.60 for predicting no change"}}, "known_limit": "Against 12 measured cases on GaN and SiC, ten of this method's conduction edges were within about 0.8 eV, as often high as low. MgO's was about 3 eV too low, and that of an oxide of Al and Ti 1.5 eV too high. So a change in the barrier for electrons between insulators was no better than predicting none.", "caveats": ["By our own rule, a cell is partly crystallised if its cations' strongest Bragg peak is over half a perfect crystal's. Glassy ones have 0.15 to 0.4 of it, and some lie between.", "The hybrid's gaps of these glasses can miss those of real films by about 2 eV either way. Silica's is 9.9 eV against a measured 8.9 (Afanas'ev and Stesmans, 2000), and MgO's barriers on GaN are 2.3 eV for holes and 0.1 for electrons, against a measured 1.2 and 2.8 (Supardan and colleagues, 2019)."], "why_null": "On GaN, this method put the conduction edge about 3 eV too low for MgO, and 1.5 eV too high for an oxide of Al and Ti, so it gives no barrier for electrons for insulators like those.", "quench_ps": 13.8, "partly_crystallised": false, "strongest_bragg_peak_of_the_cations": 0.224, "barriers_ev": {"electrons": null, "holes": 2.286}, "r2scan_gap_at_one_k_point_ev": 2.507, "largest_force_left_ev_angstrom": 0.081, "structure_from_learned_potential": {"lattice_angstrom": [[9.228, 5.328, 0.0], [-9.228, 5.328, 0.0], [0.0, 0.0, 45.867]], "sites_fractional": [["Si", 0.0021, 0.5054, 0.597], ["Si", 0.1691, 0.8372, 0.5984], ["Si", 1.0, 0.0027, 0.5961], ["Si", 0.1644, 0.3311, 0.5957], ["Si", 0.3348, 0.6693, 0.5991], ["Si", 0.3288, 0.1679, 0.5974], ["Si", 0.5028, 0.5038, 0.5973], ["Si", 0.6684, 0.8392, 0.5996], ["Si", 0.4993, 0.0044, 0.5971], ["Si", 0.6678, 0.3378, 0.598], ["Si", 0.8329, 0.6718, 0.5971], ["Si", 0.8334, 0.1747, 0.5985], ["C", 0.1694, 0.6704, 0.5843], ["C", 0.3324, 0.0033, 0.5837], ["C", 0.1655, 0.1675, 0.5824], ["C", 0.3334, 0.5015, 0.5847], ["C", 0.5006, 0.8355, 0.5848], ["C", 0.4993, 0.3345, 0.5845], ["C", 0.6673, 0.6723, 0.5839], ["C", 0.833, 0.0055, 0.5847], ["C", 0.667, 0.1712, 0.584], ["C", 0.8342, 0.5043, 0.5839], ["C", 0.0012, 0.8357, 0.5839], ["C", 0.0003, 0.3375, 0.5836], ["Si", 0.1674, 0.6675, 0.5429], ["Si", 0.3329, 0.0004, 0.5427], ["Si", 0.1665, 0.1666, 0.5419], ["Si", 0.3335, 0.5007, 0.5429], ["Si", 0.5, 0.8333, 0.5432], ["Si", 0.4999, 0.3332, 0.5429], ["Si", 0.6667, 0.668, 0.5428], ["Si", 0.8326, 0.0009, 0.543], ["Si", 0.6668, 0.1675, 0.5428], ["Si", 0.8334, 0.5007, 0.5426], ["Si", 0.0003, 0.8335, 0.5426], ["Si", 0.9997, 0.3338, 0.5424], ["C", 0.1667, 0.5, 0.529], ["C", 0.3333, 0.8333, 0.529], ["C", 0.1667, 1.0, 0.529], ["C", 0.3333, 0.3333, 0.529], ["C", 0.5, 0.6667, 0.529], ["C", 0.5, 0.1667, 0.529], ["C", 0.6667, 0.5, 0.529], ["C", 0.8333, 0.8333, 0.529], ["C", 0.6667, 1.0, 0.529], ["C", 0.8333, 0.3333, 0.529], ["C", 0.0, 0.6667, 0.529], ["C", 0.0, 0.1667, 0.529], ["Si", 0.1667, 0.5, 0.4877], ["Si", 0.3333, 0.8333, 0.4877], ["Si", 0.1667, 1.0, 0.4877], ["Si", 0.3333, 0.3333, 0.4877], ["Si", 0.5, 0.6667, 0.4877], ["Si", 0.5, 0.1667, 0.4877], ["Si", 0.6667, 0.5, 0.4877], ["Si", 0.8333, 0.8333, 0.4877], ["Si", 0.6667, 1.0, 0.4877], ["Si", 0.8333, 0.3333, 0.4877], ["Si", 0.0, 0.6667, 0.4877], ["Si", 0.0, 0.1667, 0.4877], ["C", 0.1667, 0.6667, 0.4739], ["C", 0.3333, 0.0, 0.4739], ["C", 0.1667, 0.1667, 0.4739], ["C", 0.3333, 0.5, 0.4739], ["C", 0.5, 0.8333, 0.4739], ["C", 0.5, 0.3333, 0.4739], ["C", 0.6667, 0.6667, 0.4739], ["C", 0.8333, 0.0, 0.4739], ["C", 0.6667, 0.1667, 0.4739], ["C", 0.8333, 0.5, 0.4739], ["C", 0.0, 0.8333, 0.4739], ["C", 0.0, 0.3333, 0.4739], ["Si", 0.1667, 0.6667, 0.4328], ["Si", 0.3333, 0.0, 0.4328], ["Si", 0.1667, 0.1667, 0.4328], ["Si", 0.3333, 0.5, 0.4328], ["Si", 0.5, 0.8333, 0.4328], ["Si", 0.5, 0.3333, 0.4328], ["Si", 0.6667, 0.6667, 0.4328], ["Si", 0.8333, 0.0, 0.4328], ["Si", 0.6667, 0.1667, 0.4328], ["Si", 0.8333, 0.5, 0.4328], ["Si", 0.0, 0.8333, 0.4328], ["Si", 0.0, 0.3333, 0.4328], ["C", 1.0, 0.5, 0.4192], ["C", 0.1667, 0.8333, 0.4192], ["C", 0.0, 0.0, 0.4192], ["C", 0.1667, 0.3333, 0.4192], ["C", 0.3333, 0.6667, 0.4192], ["C", 0.3333, 0.1667, 0.4192], ["C", 0.5, 0.5, 0.4192], ["C", 0.6667, 0.8333, 0.4192], ["C", 0.5, 1.0, 0.4192], ["C", 0.6667, 0.3333, 0.4192], ["C", 0.8333, 0.6667, 0.4192], ["C", 0.8333, 0.1667, 0.4192], ["Si", 1.0, 0.5, 0.3779], ["Si", 0.1667, 0.8333, 0.3779], ["Si", 0.0, 0.0, 0.3779], ["Si", 0.1667, 0.3333, 0.3779], ["Si", 0.3333, 0.6667, 0.3779], ["Si", 0.3333, 0.1667, 0.3779], ["Si", 0.5, 0.5, 0.3779], ["Si", 0.6667, 0.8333, 0.3779], ["Si", 0.5, 1.0, 0.3779], ["Si", 0.6667, 0.3333, 0.3779], ["Si", 0.8333, 0.6667, 0.3779], ["Si", 0.8333, 0.1667, 0.3779], ["C", 0.1667, 0.6667, 0.3641], ["C", 0.3333, 0.0, 0.3641], ["C", 0.1667, 0.1667, 0.3641], ["C", 0.3333, 0.5, 0.3641], ["C", 0.5, 0.8333, 0.3641], ["C", 0.5, 0.3333, 0.3641], ["C", 0.6667, 0.6667, 0.3641], ["C", 0.8333, 0.0, 0.3641], ["C", 0.6667, 0.1667, 0.3641], ["C", 0.8333, 0.5, 0.3641], ["C", 0.0, 0.8333, 0.3641], ["C", 0.0, 0.3333, 0.3641], ["H", 0.1667, 0.6667, 0.3408], ["H", 0.3333, 0.0, 0.3408], ["H", 0.1667, 0.1667, 0.3408], ["H", 0.3333, 0.5, 0.3408], ["H", 0.5, 0.8333, 0.3408], ["H", 0.5, 0.3333, 0.3408], ["H", 0.6667, 0.6667, 0.3408], ["H", 0.8333, 0.0, 0.3408], ["H", 0.6667, 0.1667, 0.3408], ["H", 0.8333, 0.5, 0.3408], ["H", 0.0, 0.8333, 0.3408], ["H", 0.0, 0.3333, 0.3408], ["Si", 0.0045, 0.503, 0.9999], ["Si", 0.1674, 0.835, 0.0012], ["Si", 0.0046, 0.0042, 0.0007], ["Si", 0.1681, 0.3348, 0.9991], ["Si", 0.3352, 0.6707, 0.9996], ["Si", 0.3348, 0.1708, 0.9988], ["Si", 0.5028, 0.504, 0.0009], ["Si", 0.6683, 0.8345, 0.0007], ["Si", 0.5056, 0.0029, 0.9989], ["Si", 0.6647, 0.3343, 0.0004], ["Si", 0.8364, 0.6705, 0.0008], ["Si", 0.8343, 0.1701, 0.9985], ["C", 0.1686, 0.6694, 0.014], ["C", 0.3366, 0.0029, 0.0124], ["C", 0.1689, 0.1695, 0.0137], ["C", 0.3348, 0.5029, 0.013], ["C", 0.5024, 0.8355, 0.0136], ["C", 0.4999, 0.3359, 0.0138], ["C", 0.6693, 0.6692, 0.0142], ["C", 0.8357, 0.0032, 0.0126], ["C", 0.6685, 0.1689, 0.0136], ["C", 0.8353, 0.5022, 0.0131], ["C", 0.0021, 0.8364, 0.0143], ["C", 0.0011, 0.3344, 0.0133], ["Si", 0.167, 0.667, 0.0551], ["Si", 0.3343, 0.0007, 0.0544], ["Si", 0.1671, 0.1673, 0.0548], ["Si", 0.3333, 0.5004, 0.0546], ["Si", 0.5002, 0.8337, 0.0548], ["Si", 0.4996, 0.3335, 0.0549], ["Si", 0.6669, 0.6669, 0.0553], ["Si", 0.8338, 0.0011, 0.0546], ["Si", 0.667, 0.1669, 0.0547], ["Si", 0.8337, 0.5002, 0.0547], ["Si", 0.0004, 0.8339, 0.0553], ["Si", 0.9999, 0.3332, 0.0545], ["C", 0.1667, 0.5, 0.0685], ["C", 0.3333, 0.8333, 0.0685], ["C", 0.1667, 1.0, 0.0685], ["C", 0.3333, 0.3333, 0.0685], ["C", 0.5, 0.6667, 0.0685], ["C", 0.5, 0.1667, 0.0685], ["C", 0.6667, 0.5, 0.0685], ["C", 0.8333, 0.8333, 0.0685], ["C", 0.6667, 1.0, 0.0685], ["C", 0.8333, 0.3333, 0.0685], ["C", 0.0, 0.6667, 0.0685], ["C", 0.0, 0.1667, 0.0685], ["Si", 0.1667, 0.5, 0.1098], ["Si", 0.3333, 0.8333, 0.1098], ["Si", 0.1667, 1.0, 0.1098], ["Si", 0.3333, 0.3333, 0.1098], ["Si", 0.5, 0.6667, 0.1098], ["Si", 0.5, 0.1667, 0.1098], ["Si", 0.6667, 0.5, 0.1098], ["Si", 0.8333, 0.8333, 0.1098], ["Si", 0.6667, 1.0, 0.1098], ["Si", 0.8333, 0.3333, 0.1098], ["Si", 0.0, 0.6667, 0.1098], ["Si", 0.0, 0.1667, 0.1098], ["C", 0.1667, 0.6667, 0.1235], ["C", 0.3333, 0.0, 0.1235], ["C", 0.1667, 0.1667, 0.1235], ["C", 0.3333, 0.5, 0.1235], ["C", 0.5, 0.8333, 0.1235], ["C", 0.5, 0.3333, 0.1235], ["C", 0.6667, 0.6667, 0.1235], ["C", 0.8333, 0.0, 0.1235], ["C", 0.6667, 0.1667, 0.1235], ["C", 0.8333, 0.5, 0.1235], ["C", 0.0, 0.8333, 0.1235], ["C", 0.0, 0.3333, 0.1235], ["Si", 0.1667, 0.6667, 0.1647], ["Si", 0.3333, 0.0, 0.1647], ["Si", 0.1667, 0.1667, 0.1647], ["Si", 0.3333, 0.5, 0.1647], ["Si", 0.5, 0.8333, 0.1647], ["Si", 0.5, 0.3333, 0.1647], ["Si", 0.6667, 0.6667, 0.1647], ["Si", 0.8333, 0.0, 0.1647], ["Si", 0.6667, 0.1667, 0.1647], ["Si", 0.8333, 0.5, 0.1647], ["Si", 0.0, 0.8333, 0.1647], ["Si", 0.0, 0.3333, 0.1647], ["C", 1.0, 0.5, 0.1783], ["C", 0.1667, 0.8333, 0.1783], ["C", 0.0, 0.0, 0.1783], ["C", 0.1667, 0.3333, 0.1783], ["C", 0.3333, 0.6667, 0.1783], ["C", 0.3333, 0.1667, 0.1783], ["C", 0.5, 0.5, 0.1783], ["C", 0.6667, 0.8333, 0.1783], ["C", 0.5, 1.0, 0.1783], ["C", 0.6667, 0.3333, 0.1783], ["C", 0.8333, 0.6667, 0.1783], ["C", 0.8333, 0.1667, 0.1783], ["Si", 1.0, 0.5, 0.2196], ["Si", 0.1667, 0.8333, 0.2196], ["Si", 0.0, 0.0, 0.2196], ["Si", 0.1667, 0.3333, 0.2196], ["Si", 0.3333, 0.6667, 0.2196], ["Si", 0.3333, 0.1667, 0.2196], ["Si", 0.5, 0.5, 0.2196], ["Si", 0.6667, 0.8333, 0.2196], ["Si", 0.5, 1.0, 0.2196], ["Si", 0.6667, 0.3333, 0.2196], ["Si", 0.8333, 0.6667, 0.2196], ["Si", 0.8333, 0.1667, 0.2196], ["C", 0.1667, 0.6667, 0.2333], ["C", 0.3333, 0.0, 0.2333], ["C", 0.1667, 0.1667, 0.2333], ["C", 0.3333, 0.5, 0.2333], ["C", 0.5, 0.8333, 0.2333], ["C", 0.5, 0.3333, 0.2333], ["C", 0.6667, 0.6667, 0.2333], ["C", 0.8333, 0.0, 0.2333], ["C", 0.6667, 0.1667, 0.2333], ["C", 0.8333, 0.5, 0.2333], ["C", 0.0, 0.8333, 0.2333], ["C", 0.0, 0.3333, 0.2333], ["H", 0.1667, 0.6667, 0.2567], ["H", 0.3333, 0.0, 0.2567], ["H", 0.1667, 0.1667, 0.2567], ["H", 0.3333, 0.5, 0.2567], ["H", 0.5, 0.8333, 0.2567], ["H", 0.5, 0.3333, 0.2567], ["H", 0.6667, 0.6667, 0.2567], ["H", 0.8333, 0.0, 0.2567], ["H", 0.6667, 0.1667, 0.2567], ["H", 0.8333, 0.5, 0.2567], ["H", 0.0, 0.8333, 0.2567], ["H", 0.0, 0.3333, 0.2567], ["Mg", 0.8434, 0.8572, 0.6608], ["Ta", 0.8646, 0.3862, 0.7583], ["Ta", 0.3609, 0.279, 0.8216], ["O", 0.3612, 0.4283, 0.7353], ["Mg", 0.8298, 0.3509, 0.9479], ["O", 0.3795, 0.6931, 0.7816], ["Ta", 0.0872, 0.942, 0.717], ["Mg", 0.3355, 0.847, 0.9446], ["Mg", 0.1528, 0.4144, 0.7187], ["O", 0.8972, 0.4431, 0.7989], ["O", 0.0215, 0.005, 0.9643], ["O", 0.454, 0.1833, 0.7273], ["O", 0.1544, 0.3137, 0.6317], ["O", 0.3613, 0.4214, 0.7994], ["O", 0.7674, 0.6653, 0.8706], ["O", 0.2513, 0.5358, 0.9037], ["Ta", 0.6514, 0.5098, 0.6621], ["O", 0.3383, 0.8486, 0.9041], ["O", 0.9248, 0.8033, 0.7998], ["O", 0.5123, 0.9933, 0.9633], ["O", 0.183, 0.5669, 0.835], ["O", 0.6723, 0.8477, 0.6356], ["O", 0.3045, 0.1576, 0.6331], ["O", 0.9121, 0.8813, 0.737], ["Ta", 0.3494, 0.2726, 0.7151], ["O", 0.6111, 0.6959, 0.8131], ["Mg", 0.4045, 0.723, 0.8884], ["O", 0.2381, 0.2439, 0.8532], ["Ta", 0.0512, 0.6146, 0.8253], ["O", 0.8296, 0.5097, 0.6751], ["O", 0.4153, 0.5322, 0.8596], ["O", 0.5087, 0.3746, 0.6859], ["O", 0.5226, 0.5189, 0.9644], ["Ta", 0.1411, 0.1588, 0.6603], ["Mg", 0.6348, 0.0328, 0.7758], ["O", 0.1579, 0.8338, 0.9645], ["Mg", 0.4, 0.6516, 0.825], ["O", 0.8551, 0.3959, 0.9075], ["Ta", 0.8414, 0.3395, 0.6635], ["O", 0.7261, 0.015, 0.8976], ["O", 0.3364, 0.6647, 0.6355], ["Mg", 0.7715, 0.8565, 0.8825], ["O", 0.7542, 0.216, 0.8614], ["Mg", 0.1305, 0.9072, 0.806], ["O", 0.159, 0.1419, 0.7327], ["O", 0.6683, 0.8275, 0.9644], ["O", 0.2291, 0.3303, 0.6849], ["Mg", 0.4524, 0.5603, 0.7677], ["O", 0.2211, 0.6195, 0.7298], ["O", 0.0101, 0.7099, 0.908], ["Mg", 0.1769, 0.502, 0.9432], ["Mg", 0.1789, 0.1891, 0.9375], ["Mg", 0.8826, 0.2284, 0.8922], ["O", 0.8444, 0.8285, 0.9203], ["Mg", 0.5051, 0.3399, 0.9419], ["O", 0.5686, 0.7149, 0.9097], ["Mg", 0.5021, 0.8505, 0.6537], ["O", 0.01, 0.4995, 0.9643], ["O", 0.0089, 0.5105, 0.6333], ["O", 0.7019, 0.0277, 0.7233], ["O", 0.8315, 0.6789, 0.6332], ["O", 0.1499, 0.9953, 0.9134], ["Mg", 0.7893, 0.6655, 0.7243], ["O", 0.1208, 0.7984, 0.844], ["Mg", 0.6755, 0.9954, 0.9398], ["Mg", 0.0006, 0.683, 0.6554], ["O", 0.8428, 0.6921, 0.9649], ["Ta", 0.8426, 0.5576, 0.8912], ["O", 0.5617, 0.3635, 0.8323], ["Ta", 0.5593, 0.0733, 0.7165], ["O", 0.6616, 0.6613, 0.7567], ["O", 0.9787, 0.3086, 0.7437], ["O", 0.9803, 0.0534, 0.6846], ["Ta", 0.6611, 0.6721, 0.9377], ["O", 0.3257, 0.6753, 0.9641], ["O", 0.1807, 0.8675, 0.7385], ["O", 0.7974, 0.9586, 0.8446], ["O", 0.6316, 0.0908, 0.8151], ["O", 0.823, 0.1701, 0.9625], ["O", 0.4548, 0.9394, 0.7512], ["O", 0.7028, 0.6738, 0.6849], ["O", 0.0008, 0.8091, 0.6862], ["Ta", 0.2678, 0.3823, 0.8859], ["O", 0.3363, 0.1847, 0.9635], ["Ta", 0.7617, 0.7996, 0.7865], ["O", 0.018, 0.3977, 0.6826], ["Mg", 0.1937, 0.8667, 0.8844], ["O", 0.1715, 0.8372, 0.6342], ["O", 0.3614, 0.3307, 0.9128], ["Mg", 0.605, 0.5667, 0.8446], ["O", 0.1691, 0.3351, 0.9637], ["O", 0.8357, 0.2032, 0.634], ["O", 0.0022, 0.0073, 0.6319], ["O", 0.6954, 0.2242, 0.6892], ["O", 0.4915, 0.003, 0.6322], ["Mg", 0.3383, 0.0076, 0.6558], ["Mg", 0.8971, 0.0742, 0.7374], ["O", 0.2835, 0.1034, 0.8032], ["Ta", 0.6631, 0.0146, 0.8503], ["O", 0.6793, 0.5136, 0.9187], ["Mg", 0.1772, 0.4837, 0.6533], ["O", 0.658, 0.3325, 0.965], ["O", 0.7875, 0.9815, 0.7765], ["O", 0.8869, 0.512, 0.8528], ["O", 0.8588, 0.5302, 0.7382], ["O", 0.0757, 0.2525, 0.9009], ["O", 0.2445, 0.084, 0.685], ["O", 0.5208, 0.5077, 0.6328], ["O", 0.4865, 0.8326, 0.8519], ["Mg", 0.7233, 0.3113, 0.8287], ["O", 0.6856, 0.2232, 0.757], ["Ta", 0.2782, 0.759, 0.7576], ["Ta", 0.0207, 0.858, 0.9384], ["O", 0.1403, 0.7278, 0.7892], ["O", 0.4444, 0.9447, 0.6871], ["O", 0.6807, 0.3549, 0.6339]]}, "structure_after_r2scan": {"lattice_angstrom": [[9.228, 5.328, 0.0], [-9.228, 5.328, 0.0], [0.0, 0.0, 45.867]], "sites_fractional": [["Si", 0.0002, 0.5017, 0.597], ["Si", 0.1666, 0.8335, 0.5983], ["Si", 0.9978, 0.9991, 0.5962], ["Si", 0.1629, 0.3268, 0.5964], ["Si", 0.3324, 0.6656, 0.599], ["Si", 0.3272, 0.1641, 0.5975], ["Si", 0.5009, 0.5006, 0.5972], ["Si", 0.6664, 0.8355, 0.5992], ["Si", 0.4978, 0.001, 0.5971], ["Si", 0.6663, 0.3345, 0.5977], ["Si", 0.8313, 0.6685, 0.5971], ["Si", 0.8316, 0.171, 0.5981], ["C", 0.1673, 0.6673, 0.5843], ["C", 0.3311, 0.0003, 0.5837], ["C", 0.1639, 0.1642, 0.5826], ["C", 0.3315, 0.498, 0.5849], ["C", 0.4989, 0.8325, 0.5847], ["C", 0.4976, 0.3316, 0.5846], ["C", 0.6657, 0.669, 0.5839], ["C", 0.8315, 0.0025, 0.5847], ["C", 0.6653, 0.168, 0.584], ["C", 0.8328, 0.5013, 0.5839], ["C", 0.9994, 0.8329, 0.5838], ["C", 0.9995, 0.3343, 0.5838], ["Si", 0.1671, 0.667, 0.5429], ["Si", 0.3326, 0.9999, 0.5427], ["Si", 0.1663, 0.1661, 0.5421], ["Si", 0.333, 0.4999, 0.543], ["Si", 0.4997, 0.8327, 0.5432], ["Si", 0.4995, 0.3325, 0.5429], ["Si", 0.6665, 0.6675, 0.5428], ["Si", 0.8325, 0.0004, 0.543], ["Si", 0.6664, 0.167, 0.5428], ["Si", 0.8333, 0.5003, 0.5427], ["Si", 0.0001, 0.833, 0.5427], ["Si", 0.9998, 0.3334, 0.5426], ["C", 0.1667, 0.5, 0.529], ["C", 0.3333, 0.8333, 0.529], ["C", 0.1667, 1.0, 0.529], ["C", 0.3333, 0.3333, 0.529], ["C", 0.5, 0.6667, 0.529], ["C", 0.5, 0.1667, 0.529], ["C", 0.6667, 0.5, 0.529], ["C", 0.8333, 0.8333, 0.529], ["C", 0.6667, 1.0, 0.529], ["C", 0.8333, 0.3333, 0.529], ["C", 0.0, 0.6667, 0.529], ["C", 0.0, 0.1667, 0.529], ["Si", 0.1667, 0.5, 0.4877], ["Si", 0.3333, 0.8333, 0.4877], ["Si", 0.1667, 1.0, 0.4877], ["Si", 0.3333, 0.3333, 0.4877], ["Si", 0.5, 0.6667, 0.4877], ["Si", 0.5, 0.1667, 0.4877], ["Si", 0.6667, 0.5, 0.4877], ["Si", 0.8333, 0.8333, 0.4877], ["Si", 0.6667, 1.0, 0.4877], ["Si", 0.8333, 0.3333, 0.4877], ["Si", 0.0, 0.6667, 0.4877], ["Si", 0.0, 0.1667, 0.4877], ["C", 0.1667, 0.6667, 0.4739], ["C", 0.3333, 0.0, 0.4739], ["C", 0.1667, 0.1667, 0.4739], ["C", 0.3333, 0.5, 0.4739], ["C", 0.5, 0.8333, 0.4739], ["C", 0.5, 0.3333, 0.4739], ["C", 0.6667, 0.6667, 0.4739], ["C", 0.8333, 0.0, 0.4739], ["C", 0.6667, 0.1667, 0.4739], ["C", 0.8333, 0.5, 0.4739], ["C", 0.0, 0.8333, 0.4739], ["C", 0.0, 0.3333, 0.4739], ["Si", 0.1667, 0.6667, 0.4328], ["Si", 0.3333, 0.0, 0.4328], ["Si", 0.1667, 0.1667, 0.4328], ["Si", 0.3333, 0.5, 0.4328], ["Si", 0.5, 0.8333, 0.4328], ["Si", 0.5, 0.3333, 0.4328], ["Si", 0.6667, 0.6667, 0.4328], ["Si", 0.8333, 0.0, 0.4328], ["Si", 0.6667, 0.1667, 0.4328], ["Si", 0.8333, 0.5, 0.4328], ["Si", 0.0, 0.8333, 0.4328], ["Si", 0.0, 0.3333, 0.4328], ["C", 1.0, 0.5, 0.4192], ["C", 0.1667, 0.8333, 0.4192], ["C", 0.0, 0.0, 0.4192], ["C", 0.1667, 0.3333, 0.4192], ["C", 0.3333, 0.6667, 0.4192], ["C", 0.3333, 0.1667, 0.4192], ["C", 0.5, 0.5, 0.4192], ["C", 0.6667, 0.8333, 0.4192], ["C", 0.5, 1.0, 0.4192], ["C", 0.6667, 0.3333, 0.4192], ["C", 0.8333, 0.6667, 0.4192], ["C", 0.8333, 0.1667, 0.4192], ["Si", 1.0, 0.5, 0.3779], ["Si", 0.1667, 0.8333, 0.3779], ["Si", 0.0, 0.0, 0.3779], ["Si", 0.1667, 0.3333, 0.3779], ["Si", 0.3333, 0.6667, 0.3779], ["Si", 0.3333, 0.1667, 0.3779], ["Si", 0.5, 0.5, 0.3779], ["Si", 0.6667, 0.8333, 0.3779], ["Si", 0.5, 1.0, 0.3779], ["Si", 0.6667, 0.3333, 0.3779], ["Si", 0.8333, 0.6667, 0.3779], ["Si", 0.8333, 0.1667, 0.3779], ["C", 0.1667, 0.6667, 0.3641], ["C", 0.3333, 0.0, 0.3641], ["C", 0.1667, 0.1667, 0.3641], ["C", 0.3333, 0.5, 0.3641], ["C", 0.5, 0.8333, 0.3641], ["C", 0.5, 0.3333, 0.3641], ["C", 0.6667, 0.6667, 0.3641], ["C", 0.8333, 0.0, 0.3641], ["C", 0.6667, 0.1667, 0.3641], ["C", 0.8333, 0.5, 0.3641], ["C", 0.0, 0.8333, 0.3641], ["C", 0.0, 0.3333, 0.3641], ["H", 0.1667, 0.6667, 0.3408], ["H", 0.3333, 0.0, 0.3408], ["H", 0.1667, 0.1667, 0.3408], ["H", 0.3333, 0.5, 0.3408], ["H", 0.5, 0.8333, 0.3408], ["H", 0.5, 0.3333, 0.3408], ["H", 0.6667, 0.6667, 0.3408], ["H", 0.8333, 0.0, 0.3408], ["H", 0.6667, 0.1667, 0.3408], ["H", 0.8333, 0.5, 0.3408], ["H", 0.0, 0.8333, 0.3408], ["H", 0.0, 0.3333, 0.3408], ["Si", 0.0038, 0.4996, 0.9995], ["Si", 0.1659, 0.8315, 0.0012], ["Si", 0.0037, 0.0007, 0.0003], ["Si", 0.1671, 0.3314, 0.999], ["Si", 0.334, 0.6672, 0.9994], ["Si", 0.3337, 0.1672, 0.9989], ["Si", 0.5016, 0.5003, 0.001], ["Si", 0.6668, 0.8305, 0.0005], ["Si", 0.5044, 0.9997, 0.9988], ["Si", 0.6639, 0.3311, 0.0005], ["Si", 0.8354, 0.6671, 0.0009], ["Si", 0.8332, 0.166, 0.9985], ["C", 0.1675, 0.6665, 0.0139], ["C", 0.3355, 0.9998, 0.0124], ["C", 0.1676, 0.1663, 0.0136], ["C", 0.3339, 0.4999, 0.013], ["C", 0.5016, 0.8325, 0.0135], ["C", 0.4991, 0.3329, 0.0139], ["C", 0.6683, 0.6661, 0.0142], ["C", 0.8348, 0.9995, 0.0124], ["C", 0.6677, 0.1659, 0.0135], ["C", 0.8348, 0.4994, 0.013], ["C", 0.0011, 0.8336, 0.0142], ["C", 0.0004, 0.3313, 0.0132], ["Si", 0.1667, 0.6664, 0.0549], ["Si", 0.3341, 0.0002, 0.0543], ["Si", 0.1668, 0.1667, 0.0547], ["Si", 0.3332, 0.4999, 0.0545], ["Si", 0.5, 0.8331, 0.0547], ["Si", 0.4994, 0.333, 0.0549], ["Si", 0.6667, 0.6665, 0.0552], ["Si", 0.8337, 0.0004, 0.0544], ["Si", 0.6668, 0.1663, 0.0546], ["Si", 0.8337, 0.4997, 0.0546], ["Si", 0.0002, 0.8335, 0.0552], ["Si", 0.9997, 0.3326, 0.0544], ["C", 0.1667, 0.5, 0.0685], ["C", 0.3333, 0.8333, 0.0685], ["C", 0.1667, 1.0, 0.0685], ["C", 0.3333, 0.3333, 0.0685], ["C", 0.5, 0.6667, 0.0685], ["C", 0.5, 0.1667, 0.0685], ["C", 0.6667, 0.5, 0.0685], ["C", 0.8333, 0.8333, 0.0685], ["C", 0.6667, 1.0, 0.0685], ["C", 0.8333, 0.3333, 0.0685], ["C", 0.0, 0.6667, 0.0685], ["C", 0.0, 0.1667, 0.0685], ["Si", 0.1667, 0.5, 0.1098], ["Si", 0.3333, 0.8333, 0.1098], ["Si", 0.1667, 1.0, 0.1098], ["Si", 0.3333, 0.3333, 0.1098], ["Si", 0.5, 0.6667, 0.1098], ["Si", 0.5, 0.1667, 0.1098], ["Si", 0.6667, 0.5, 0.1098], ["Si", 0.8333, 0.8333, 0.1098], ["Si", 0.6667, 1.0, 0.1098], ["Si", 0.8333, 0.3333, 0.1098], ["Si", 0.0, 0.6667, 0.1098], ["Si", 0.0, 0.1667, 0.1098], ["C", 0.1667, 0.6667, 0.1235], ["C", 0.3333, 0.0, 0.1235], ["C", 0.1667, 0.1667, 0.1235], ["C", 0.3333, 0.5, 0.1235], ["C", 0.5, 0.8333, 0.1235], ["C", 0.5, 0.3333, 0.1235], ["C", 0.6667, 0.6667, 0.1235], ["C", 0.8333, 0.0, 0.1235], ["C", 0.6667, 0.1667, 0.1235], ["C", 0.8333, 0.5, 0.1235], ["C", 0.0, 0.8333, 0.1235], ["C", 0.0, 0.3333, 0.1235], ["Si", 0.1667, 0.6667, 0.1647], ["Si", 0.3333, 0.0, 0.1647], ["Si", 0.1667, 0.1667, 0.1647], ["Si", 0.3333, 0.5, 0.1647], ["Si", 0.5, 0.8333, 0.1647], ["Si", 0.5, 0.3333, 0.1647], ["Si", 0.6667, 0.6667, 0.1647], ["Si", 0.8333, 0.0, 0.1647], ["Si", 0.6667, 0.1667, 0.1647], ["Si", 0.8333, 0.5, 0.1647], ["Si", 0.0, 0.8333, 0.1647], ["Si", 0.0, 0.3333, 0.1647], ["C", 1.0, 0.5, 0.1783], ["C", 0.1667, 0.8333, 0.1783], ["C", 0.0, 0.0, 0.1783], ["C", 0.1667, 0.3333, 0.1783], ["C", 0.3333, 0.6667, 0.1783], ["C", 0.3333, 0.1667, 0.1783], ["C", 0.5, 0.5, 0.1783], ["C", 0.6667, 0.8333, 0.1783], ["C", 0.5, 1.0, 0.1783], ["C", 0.6667, 0.3333, 0.1783], ["C", 0.8333, 0.6667, 0.1783], ["C", 0.8333, 0.1667, 0.1783], ["Si", 1.0, 0.5, 0.2196], ["Si", 0.1667, 0.8333, 0.2196], ["Si", 0.0, 0.0, 0.2196], ["Si", 0.1667, 0.3333, 0.2196], ["Si", 0.3333, 0.6667, 0.2196], ["Si", 0.3333, 0.1667, 0.2196], ["Si", 0.5, 0.5, 0.2196], ["Si", 0.6667, 0.8333, 0.2196], ["Si", 0.5, 1.0, 0.2196], ["Si", 0.6667, 0.3333, 0.2196], ["Si", 0.8333, 0.6667, 0.2196], ["Si", 0.8333, 0.1667, 0.2196], ["C", 0.1667, 0.6667, 0.2333], ["C", 0.3333, 0.0, 0.2333], ["C", 0.1667, 0.1667, 0.2333], ["C", 0.3333, 0.5, 0.2333], ["C", 0.5, 0.8333, 0.2333], ["C", 0.5, 0.3333, 0.2333], ["C", 0.6667, 0.6667, 0.2333], ["C", 0.8333, 0.0, 0.2333], ["C", 0.6667, 0.1667, 0.2333], ["C", 0.8333, 0.5, 0.2333], ["C", 0.0, 0.8333, 0.2333], ["C", 0.0, 0.3333, 0.2333], ["H", 0.1667, 0.6667, 0.2567], ["H", 0.3333, 0.0, 0.2567], ["H", 0.1667, 0.1667, 0.2567], ["H", 0.3333, 0.5, 0.2567], ["H", 0.5, 0.8333, 0.2567], ["H", 0.5, 0.3333, 0.2567], ["H", 0.6667, 0.6667, 0.2567], ["H", 0.8333, 0.0, 0.2567], ["H", 0.6667, 0.1667, 0.2567], ["H", 0.8333, 0.5, 0.2567], ["H", 0.0, 0.8333, 0.2567], ["H", 0.0, 0.3333, 0.2567], ["Mg", 0.8336, 0.8491, 0.6601], ["Ta", 0.8655, 0.3558, 0.7579], ["Ta", 0.3623, 0.251, 0.8224], ["O", 0.3645, 0.4098, 0.7358], ["Mg", 0.828, 0.3438, 0.9479], ["O", 0.3781, 0.6656, 0.7814], ["Ta", 0.0918, 0.9237, 0.7188], ["Mg", 0.3328, 0.8421, 0.9448], ["Mg", 0.154, 0.3936, 0.7186], ["O", 0.8977, 0.4142, 0.7986], ["O", 0.0202, 0.9984, 0.9637], ["O", 0.4571, 0.1655, 0.7269], ["O", 0.1529, 0.307, 0.6325], ["O", 0.3617, 0.3857, 0.7983], ["O", 0.7615, 0.6436, 0.8695], ["O", 0.2516, 0.5195, 0.9026], ["Ta", 0.6465, 0.4996, 0.6615], ["O", 0.3319, 0.8336, 0.9043], ["O", 0.927, 0.7824, 0.7983], ["O", 0.51, 0.9885, 0.9631], ["O", 0.1828, 0.5392, 0.8358], ["O", 0.6689, 0.8416, 0.6352], ["O", 0.3011, 0.1497, 0.6334], ["O", 0.9147, 0.8603, 0.7385], ["Ta", 0.3523, 0.2553, 0.7154], ["O", 0.6108, 0.6667, 0.8083], ["Mg", 0.4013, 0.7112, 0.8891], ["O", 0.2369, 0.2184, 0.8538], ["Ta", 0.0518, 0.5874, 0.8252], ["O", 0.8249, 0.4999, 0.6757], ["O", 0.4184, 0.5053, 0.8576], ["O", 0.5064, 0.3617, 0.6854], ["O", 0.5204, 0.5114, 0.9646], ["Ta", 0.1389, 0.1456, 0.6608], ["Mg", 0.6254, 0.0044, 0.7775], ["O", 0.1555, 0.8274, 0.9645], ["Mg", 0.4012, 0.6314, 0.825], ["O", 0.8441, 0.3746, 0.9069], ["Ta", 0.8375, 0.3298, 0.6634], ["O", 0.7165, 0.9989, 0.8971], ["O", 0.3321, 0.6592, 0.6352], ["Mg", 0.7591, 0.8272, 0.8819], ["O", 0.7809, 0.2017, 0.8584], ["Mg", 0.132, 0.8785, 0.8051], ["O", 0.164, 0.1225, 0.7336], ["O", 0.6657, 0.8205, 0.9641], ["O", 0.2256, 0.3103, 0.6863], ["Mg", 0.4633, 0.5359, 0.7688], ["O", 0.2226, 0.5984, 0.7289], ["O", 0.0024, 0.6933, 0.9082], ["Mg", 0.1788, 0.4966, 0.9427], ["Mg", 0.1777, 0.1822, 0.9377], ["Mg", 0.8862, 0.2138, 0.8925], ["O", 0.8415, 0.8198, 0.9198], ["Mg", 0.5037, 0.3314, 0.9422], ["O", 0.566, 0.6993, 0.9091], ["Mg", 0.4989, 0.8423, 0.6532], ["O", 0.0089, 0.4936, 0.9639], ["O", 0.0051, 0.5042, 0.6334], ["O", 0.7, 0.9986, 0.7169], ["O", 0.83, 0.6734, 0.6332], ["O", 0.148, 0.9805, 0.9127], ["Mg", 0.8051, 0.6414, 0.7207], ["O", 0.1203, 0.7713, 0.8437], ["Mg", 0.6733, 0.9876, 0.9401], ["Mg", 0.9968, 0.6748, 0.6551], ["O", 0.841, 0.6862, 0.9648], ["Ta", 0.8378, 0.5398, 0.8907], ["O", 0.5643, 0.3382, 0.8327], ["Ta", 0.5607, 0.051, 0.7154], ["O", 0.6699, 0.6286, 0.7536], ["O", 0.9803, 0.2809, 0.7431], ["O", 0.9783, 0.0345, 0.6858], ["Ta", 0.6601, 0.6626, 0.9379], ["O", 0.3242, 0.6702, 0.9639], ["O", 0.1838, 0.8501, 0.741], ["O", 0.7908, 0.93, 0.844], ["O", 0.6228, 0.0666, 0.8162], ["O", 0.8211, 0.1634, 0.9625], ["O", 0.4586, 0.913, 0.7499], ["O", 0.702, 0.6642, 0.6842], ["O", 0.0012, 0.7838, 0.6894], ["Ta", 0.2693, 0.3652, 0.8848], ["O", 0.3345, 0.1786, 0.9636], ["Ta", 0.7673, 0.7748, 0.7819], ["O", 0.0132, 0.3831, 0.6823], ["Mg", 0.1859, 0.847, 0.8838], ["O", 0.1664, 0.8313, 0.634], ["O", 0.3629, 0.3186, 0.9125], ["Mg", 0.6085, 0.5446, 0.8413], ["O", 0.1685, 0.3302, 0.9635], ["O", 0.8328, 0.1961, 0.6338], ["O", 0.9978, 0.0, 0.6322], ["O", 0.6926, 0.2104, 0.689], ["O", 0.4897, 0.9971, 0.6322], ["Mg", 0.3349, 0.9964, 0.6555], ["Mg", 0.8885, 0.0471, 0.7341], ["O", 0.2895, 0.073, 0.8053], ["Ta", 0.6658, 0.9952, 0.851], ["O", 0.6806, 0.5055, 0.9192], ["Mg", 0.1709, 0.4785, 0.6528], ["O", 0.6575, 0.3276, 0.9651], ["O", 0.7749, 0.9516, 0.7734], ["O", 0.8863, 0.4937, 0.8526], ["O", 0.8626, 0.4994, 0.7376], ["O", 0.0774, 0.2353, 0.9011], ["O", 0.2393, 0.0648, 0.6849], ["O", 0.5174, 0.5028, 0.6327], ["O", 0.4877, 0.809, 0.8523], ["Mg", 0.7261, 0.2895, 0.8283], ["O", 0.6874, 0.1897, 0.7556], ["Ta", 0.2808, 0.7343, 0.7572], ["Ta", 0.018, 0.849, 0.9381], ["O", 0.1426, 0.699, 0.7893], ["O", 0.4358, 0.9276, 0.6866], ["O", 0.679, 0.35, 0.6338]]}, "definitions": "The barrier for holes is the channel's valence edge less the insulator's, and that for electrons is the insulator's conduction edge less the channel's. By our own rule, the glass's valence edge passes over one filled level for every 20 anions, which in oxides usually puts it 0.2 to 0.7 eV under the highest, and with nitrogen can put it further. Its conduction edge passes over up to as many empty levels that are spread over fewer than ten atoms.", "run_times": ["r²SCAN and HSE06 on the channel's crystal (8 atoms): 8 s on 16 vCPUs (Intel Xeon).", "melt, quench and vibrations of the glass with PET-MAD, 6 runs (117 atoms): 2,294 to 2,632 s each on 4 vCPUs (AMD EPYC).", "r²SCAN relaxation of the glass in the DFT code, 6 runs (117 atoms): 145 to 915 s each on 16 vCPUs (AMD EPYC, Intel Xeon).", "levels of the glass in the DFT code, once with HSE06 and twice with dielectric-dependent PBE0, 6 runs (117 atoms): 263 to 670 s each on 16 vCPUs (AMD EPYC, Intel Xeon).", "melt and quench of the insulator on the channel with PET-MAD, 10 runs (284 atoms): 1,357 to 2,039 s each on 16 vCPUs (AMD EPYC).", "r²SCAN relaxation of the stack in the DFT code, 10 runs (380 atoms): 236 to 655 s each on 16 vCPUs (Intel Xeon)."]}